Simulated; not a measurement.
{"formula": "FrK2VO4", "space_group": "I-42m", "property": "relaxed structure and formation energy", "method": {"name": "r²SCAN+U (U = 1 eV on V)", "program": "dft", "known_error": "On oxides and halides with a U in our tests, it missed measured formation enthalpies by 0.03 eV per atom and volumes by 1% on average."}, "notes": ["DFT took every step of the relaxation. No distortion of lower symmetry was looked for, except any that an order of spins or orbitals brings, so the crystal may be unstable against one.", "The values with spin–orbit coupling rest on a further run, with no atom moved. All the others leave it out.", "The hull is built from a list of measured and predicted phases of these elements, in the same method. Most of those were relaxed by a learned potential and then loosely by DFT, which in a few left the potential's cell as it was.", "The energies of the metals with a U, and of O₂, F₂ and Cl₂, each have a shift that is fitted to measured formation enthalpies.", "The formation energy is relative to bcc Fr (a calculated form, as the solid has never been made), bcc K, V's fitted energy and O₂'s fitted energy.", "Our list of phases has no other structure of this formula, so none was compared.", "Nearly all the compounds of Fr from which the hull is built are copies of like elements' compounds, so a missing competing phase is likelier than usual.", "Francium has no stable isotope, so this crystal is radioactive.", "In our tests on oxides, the gap in r²SCAN with a U missed measured ones by 0.5 eV on average, and was about as often too wide as too narrow."], "structure": {"cell": {"a": 6.417, "c": 7.953}, "sites": [["Fr", "2a", 0, 0, 0], ["K", "4d", 0, 0.5, 0.25], ["V", "2b", 0, 0, 0.5], ["O", "8i", 0.1557, 0.1557, 0.3764]], "relaxed_in": "r²SCAN+U (U = 1 eV on V)", "before_relaxation": {"source": "a guess, made by putting other elements into another crystal's structure, with its cell estimated from like compounds, by learned potentials and a fit to DFT's volumes", "space_group": "I-42m", "cell": {"a": 6.46, "c": 7.949}, "sites": [["Fr", "2a", 0, 0, 0], ["K", "4d", 0, 0.5, 0.25], ["V", "2b", 0, 0, 0.5], ["O", "8i", 0.1575, 0.1575, 0.3756]]}}, "values": {"formation_energy_eV_per_atom": -2.269, "energy_above_hull_meV_per_atom": 17, "band_gap_eV": 4.28, "gap_is_direct": true, "least_direct_gap_eV": 4.28, "density_g_per_cm3": 4.22, "volume_Å3_per_atom": 20.47, "magnetic_order": "none", "formation_energy_with_spin_orbit_eV_per_atom": -2.269, "band_gap_with_spin_orbit_eV": 4.21, "least_direct_gap_with_spin_orbit_eV": 4.21, "dimensions_of_bonding": 3, "is_polar": false, "nearest_neighbours_Å": {"V–O": 1.72, "K–O": 2.63, "Fr–O": 3.28}, "neighbours": {"Fr": "8 O (4 at 3.28 and 4 at 3.31 Å)", "K": "4 O at 2.63 Å [KO₄, with angles of 98 and 135°]", "V": "4 O at 1.72 Å [VO₄ tetrahedron]", "O": "1 V at 1.72 Å, 2 K at 2.63 Å and 2 Fr at 3.28 and 3.31 Å"}, "shortest_distances_of_other_pairs_Å": {"Fr–K": 3.77, "K–V": 3.77, "Fr–V": 3.98, "K–K": 3.98}, "lowest_mixture_of_other_formulas": [{"formula": "K3VO4", "space_group": "Pnma", "share_of_atoms": 0.667, "formation_energy_eV_per_atom": -2.316, "structure_is_by_analogy": true}, {"formula": "Fr3VO4", "space_group": "Pnma", "share_of_atoms": 0.333, "formation_energy_eV_per_atom": -2.224, "structure_is_by_analogy": true}], "energy_above_that_mixture_meV_per_atom": 17}, "notes_on_the_results": {"notes": ["The relaxed crystal is itself among the listed phases, one built by analogy with a form of CsK₂VO₄.", "No moments survive from a start with parallel spins.", "Occupations of the d shells' natural orbitals, out of 1 for each spin, with U = 1 eV on V: V, 0.36, 0.35 × 2, 0.30, 0.29 in both spins.", "The band gap is direct, at Γ."]}, "run_times": {"relaxation_and_ground_state": ["r²SCAN+U single point, 3 runs (8 atoms): from 10 s (45 k-points) to 33 s (75 k-points, spin-polarised) on 4 vCPUs (Intel Xeon), summing to 60 s.", "r²SCAN+U relaxation (8 atoms, 75 k-points, 5 steps): 47 s on 4 vCPUs (Intel Xeon).", "r²SCAN+U single point with band energies, 2 runs (8 atoms, 6×6×6 k-mesh): 20 s (bands at 12 k-points) and 37 s (bands at 59 k-points) on 4 vCPUs (Intel Xeon).", "r²SCAN+U+SOC single point with band energies (8 atoms, 45 k-points, bands at 8 k-points): 42 s on 4 vCPUs (Intel Xeon).", "Together these used 14 vCPU-minutes."]}}